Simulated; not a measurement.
{"formula": "InBi5", "space_group": "Cmmm", "property": "electric field gradients and quadrupole couplings", "method": {"name": "r²SCAN+rVV10", "program": "dft", "known_error": "In our tests on 74 crystals, 83 quadrupole couplings of various elements lay typically 10% from the measured ones, and within 25% four times in five, though small ones can be far off."}, "notes": ["The gradients are for atoms at rest. Vzz is the tensor's principal value of largest size. A coupling is the size of eQVzz/h, for the isotope's tabulated quadrupole moment Q (Stone, IAEA, INDC(NDS)-0833, 2021, and for Bi arXiv:2503.19488). A site's number counts its element's sites in the structure's order. The gradients are calculated with harder PAW data than usual, which can change the gradients at elements other than Bi by about a tenth.", "Spin–orbit coupling is left out, which can move the gradients at and beside In and Bi. In our tests it moved some heavy elements' by next to nothing, and Bi's in Bi₂Se₃ by over half."], "caution": "Some of these results are doubtful; see the notes after them.", "values": {"sites": {"In": {"Vzz_1e21_V_per_m2": 8.13, "asymmetry": 0.57, "isotope": "115In", "quadrupole_coupling_size_MHz": 152, "highest_NQR_line_MHz": 24.6}, "Bi1": {"Vzz_1e21_V_per_m2": -26.3, "asymmetry": 0.84, "Vzz_axis": "along a", "isotope": "209Bi", "quadrupole_coupling_size_MHz": 268, "highest_NQR_line_MHz": 42.0}, "Bi2": {"Vzz_1e21_V_per_m2": -7.65, "asymmetry": 0.1, "Vzz_axis": "along a", "isotope": "209Bi", "quadrupole_coupling_size_MHz": 78.1, "highest_NQR_line_MHz": 13.0}, "Bi3": {"Vzz_1e21_V_per_m2": 12.8, "asymmetry": 0.29, "Vzz_axis": "along a", "isotope": "209Bi", "quadrupole_coupling_size_MHz": 131, "highest_NQR_line_MHz": 21.6}}}, "structure": {"cell": {"a": 5.263, "b": 17.145, "c": 4.099}, "sites": [["In", "2a", 0, 0, 0], ["Bi", "2c", 0.5, 0, 0.5], ["Bi", "4i", 0, 0.3494, 0], ["Bi", "4j", 0, 0.1885, 0.5]], "relaxed_in": "r²SCAN+rVV10", "starting_structure": "a calculated one from the Alexandria database"}, "ground_state": {"method": "r²SCAN+rVV10", "program": "dft", "energy_above_hull_meV_per_atom": 163, "magnetic_order": "none"}, "notes_on_the_results": {"notes": ["At Bi2, a coarser mesh of k-points changes the gradient by 6%.", "At Bi3, a coarser mesh of k-points changes the gradient by 6%.", "By Löwdin's projections, Bi1's p orbital along the axis of Vzz holds 1.11 electrons, and the two across it 0.98 each on average; Bi2's p orbital along the axis of Vzz holds 1.05 electrons, and the two across it 1.01 each on average; Bi3's p orbital along the axis of Vzz holds 0.95 electrons, and the two across it 1.02 each on average. These counts move charge from anions to cations, so they compare only between sites with like neighbours, and to about 0.03 electron. In our tests an imbalance of under 0.2 electron followed the gradient poorly.", "At In, a coarser mesh of k-points may change the gradient by up to a quarter, or by 0.04 × 10²¹ V/m² where it is small.", "Where the asymmetry is near 1, Vzz's sign and axis say little.", "The remaining notes are on the crystal's structure and ground state.", "Started from a learned potential's guess instead, DFT relaxes the crystal into another form, with space group Cmmm and 31.86 Å³ per atom, which is 7 meV per atom lower, and which the energy above the hull doesn't count."]}, "run_times": {"this_property": ["r²SCAN+rVV10 single point with electric field gradients, 2 runs (6 atoms, 800 eV cutoff): 31 s (2,176 k-points) and 37 s (960 k-points) on 16 vCPUs.", "r²SCAN+rVV10 single point (6 atoms, 480 k-points): 64 s on 4 vCPUs (Intel Xeon).", "Together these used 22 vCPU-minutes."]}}